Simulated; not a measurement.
{"formula": "K3CeSb2O6", "space_group": "P-3m1", "property": "refractive index and optical absorption", "method": {"name": "r²SCAN+U by independent particles, moved to HSE06's gap, without excitons, local fields, phonons or spin–orbit coupling", "program": "dft", "known_error": "We have no test on magnets, and in our tests on 54 other crystals with direct gaps over 1.2 eV, it missed the refractive index measured below the gap by 3% on average."}, "notes": ["Spin–orbit coupling, which is left out, splits a partly filled f shell, and may change the gap and this spectrum markedly.", "The onsets share the error of HSE06's gap. We have no test on such magnets, and in our tests on 44 magnetic insulators of 3d metals HSE06 missed the measured gap by 0.7 eV on average.", "The remaining notes are on the crystal's structure and ground state.", "In our tests on UO₂, CeO₂ and CeF₃, the gap in r²SCAN+U was about 1 to 3 eV too narrow (against the measured gaps in Chen and Kaltsoyannis, J. Phys. Chem. C 126, 11426, 2022; Lukens et al., Chemical Science, 2023; and Itoh et al., Journal of Luminescence, 2009).", "r²SCAN+U can choose the wrong magnetic order, or give one to a crystal that really has none."], "caution": "Some of these results are doubtful; see the notes after them.", "structure": {"cell": {"a": 6.185, "c": 7.156}, "sites": [["K", "1a", 0, 0, 0], ["K", "2d", "1/3", "2/3", 0.359], ["Ce", "1b", 0, 0, 0.5], ["Sb", "2d", "1/3", "2/3", 0.8326], ["O", "6i", 0.1765, 0.8235, 0.6988]], "relaxed_in": "r²SCAN+U (U = 1 eV on Ce)", "starting_structure": "a guess, made by putting other elements into another crystal's structure, and relaxing or resizing it with learned potentials"}, "values": {"refractive_index_at_long_wavelengths": 1.8, "electronic_permittivity": 3.26, "refractive_index_at_589_nm": 1.84, "refractive_index_at_589_nm_by_polarisation": {"across c": 1.87, "along c": 1.79}, "birefringence_at_long_wavelengths": 0.064, "birefringence_at_589_nm": 0.076, "abbe_number": null, "onset_of_direct_absorption_at_1_per_μm_eV": 5.14, "onset_above_band_gap_eV": 2.84, "onset_of_direct_absorption_at_10_per_μm_eV": 5.22, "direct_absorption_at_589_nm_per_μm": 0, "efficiency_of_an_ideal_solar_cell_0.5_μm_thick_by_direct_absorption_percent": 0.3}, "ground_state": {"method": "r²SCAN+U", "program": "dft", "energy_above_hull_meV_per_atom": 0, "magnetic_order": "ferromagnetic", "kind_of_order_is_decided_in_this_method": false}, "notes_on_the_results": {"notes": ["Every transition is moved up by 1.44 eV, which makes the least direct gap 2.30 eV, as in HSE06. That is also its band gap.", "The transition across r²SCAN+U's least direct gap, at K, is forbidden or nearly so: its Kane energy 2|p|²/m is under 0.01 eV. The first transition at that point whose mean Kane energy is 1 eV or more lies 2.93 eV higher.", "Direct absorption that is under 1 per μm, but can still matter in a thick piece, begins at the least direct gap of 2.30 eV.", "The polarisations' onsets lie close together: their spread, from where one reaches 1 per μm to where all do, is 0.07 eV.", "Up to 9 eV, the mean ε₂, smoothed by 0.1 eV, has peaks of 4.1 at 5.4 eV and 5.0 at 8.3 eV.", "The mean index rises by 0.0293 from 656 to 486 nm, for an Abbe number of 28.9, which doesn't count, since the crystal absorbs at or near those wavelengths.", "Sunlight (AM1.5G) offers 9.0 mA/cm² above the band gap of 2.30 eV, of which a film 500 nm thick on a mirror, with no reflection at its front, absorbs 0.2. With only the radiative loss of a perfect absorber with that gap, a film's efficiency would be 0.3%. That is as uncertain as the absorption near the edge.", "The shift exceeds the gap that it corrects, so the strength of the absorption near the edge is uncertain. Where that absorption is strong, the index is uncertain too, even at long wavelengths. In a magnet one shift for all transitions is crude, and those within an ion's own shell, which colour many such crystals, are missing. If p, d or f levels of Sb form a band edge, spin–orbit coupling mixes them, which can brighten a weak or forbidden transition, though not one that parity forbids. r²SCAN+U misplaces the f levels of Ce, so the transitions from or to them are unreliable.", "The remaining notes are on the crystal's structure and ground state.", "The magnetic order is undecided, since the lowest states are too close to rank with confidence."]}, "run_times": {"this_property": ["HSE06 single point with band energies (12 atoms, 36 k-points, bands at 3 k-points, spin-polarised): 2.2 min on 16 vCPUs (Intel Xeon).", "r²SCAN+U single point with independent-particle optics, 2 runs (12 atoms, 6×6×6 k-mesh, spin-polarised): 2.2 min (1 k-point for the optics, 30 empty bands) and 30 min (59 empty bands, k·p interpolation between the k-points) on 4 vCPUs (Intel Xeon).", "Together these used 2.8 vCPU-hours."]}}